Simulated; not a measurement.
{"formula": "Cs2Mn(CO3)2", "space_group": "R-3m", "property": "magnetic ground state among collinear orders", "method": {"name": "r²SCAN+U (U = 1.7 eV on Mn)", "program": "dft", "known_error": "On oxides and halides with a U in our tests, it told rightly whether a magnet has a net moment or is an antiferromagnet in 158 of 184, missed measured ordered moments by 0.3 μB on average, and gave an order to 10 of 11 that really have none. Its competing phases and elements may have used any of our builds. Put on one zero, their energies agreed within 0.13 meV per atom in nine of ten, but about one magnetic run in fifty ended in another state."}, "notes": ["The moments are spins alone, and a site's is that within a sphere whose radius is about 0.4 of its atom's shortest bond.", "In our tests on oxides of divalent Mn or Ni, the gap in r²SCAN with a U was mostly too narrow, by up to 1.8 eV.", "The nearest spins form triangles, whose three spins can't all be opposed. So a non-collinear order, which this search leaves out, may be lower."], "caution": "Some of these results are doubtful; see the notes after them.", "values": {"magnetic_order": "antiferromagnetic", "kind_of_order_is_decided_in_this_method": true, "net_moment_μB_per_formula_unit": 0.0, "site_moments_μB": {"Mn": [4.33, -4.33]}, "list_of_orders": [{"order": "the ground state's order (spins opposed in 2/3 of the Mn–Mn pairs at 5.41 Å and 2/3 at 7.54 Å)", "energy_meV_per_magnetic_atom": -6.5}, {"order": "spins opposed in 2/3 of the Mn–Mn pairs at 5.41 Å and 1/3 at 7.54 Å", "energy_meV_per_magnetic_atom": -6.5}, {"order": "spins opposed in none of the Mn–Mn pairs at 5.41 Å and all at 7.54 Å", "energy_meV_per_magnetic_atom": 0.0}, {"order": "parallel spins", "energy_meV_per_magnetic_atom": 0}]}, "structure": {"cell": {"a": 5.409, "c": 20.589}, "sites": [["Cs", "6c", 0, 0, 0.2152], ["Mn", "3a", 0, 0, 0], ["C", "6c", 0, 0, 0.3922], ["O", "18h", 0.1379, 0.8621, 0.6064]], "relaxed_in": "r²SCAN+U (U = 1.7 eV on Mn)", "starting_structure": "a calculated one from the Alexandria database"}, "ground_state": {"method": "r²SCAN+U", "program": "dft", "energy_above_hull_meV_per_atom": 37}, "notes_on_the_results": {"notes": ["By their coarse meshes of k-points, the list's energies can be several meV off.", "Spins are opposed in 2/3 of the Mn–Mn pairs at 5.41 Å and in 2/3 at 7.54 Å. The spins form alternating (012) layers, 4.3 Å apart.", "This is the lowest state found from four collinear starts. The list's distances and energies, per Mn, are from rougher runs with fewer k-points, on the structure relaxed from parallel spins. With the full k-points, and relaxed only where that promised a gain, this state lies 6.5 meV per Mn below parallel spins. Relaxing this order promised next to no gain, so its structure is the one to which the parallel start relaxed."]}}